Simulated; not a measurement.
{"formula": "Nb2RhIrSn2", "space_group": "Pm", "property": "band gap", "method": {"name": "HSE06, without phonons or spin–orbit coupling, but for the values that name the coupling", "program": "dft", "known_error": "In our tests on 13 compounds of Ru, Rh or Os without moments, to which it gave under 2.3 eV, HSE06's gap was always wider than the measured one, by 0.35 eV on average."}, "notes": ["The change that spin–orbit coupling makes to the gap is from HSE06 made self-consistent with it.", "Coordinates of k are in the reciprocal axes of the conventional cell."], "structure": {"cell": {"a": 7.575, "b": 4.373, "c": 14.502, "beta": 100.02}, "sites": [["Nb", "1a", 0, 0, 0], ["Nb", "1a", 0.2492, 0, 0.7493], ["Nb", "1a", 0.4988, 0, 0.4987], ["Nb", "1a", 0.7495, 0, 0.2492], ["Nb", "1b", 0.0013, 0.5, 0.4998], ["Nb", "1b", 0.2508, 0.5, 0.2499], ["Nb", "1b", 0.5007, 0.5, 1], ["Nb", "1b", 0.7512, 0.5, 0.7497], ["Rh", "1a", 0.0626, 0, 0.1874], ["Rh", "1a", 0.5628, 0, 0.6868], ["Rh", "1a", 0.8125, 0, 0.4366], ["Rh", "1b", 0.563, 0.5, 0.1875], ["Ir", "1a", 0.3129, 0, 0.9373], ["Ir", "1b", 0.0624, 0.5, 0.6868], ["Ir", "1b", 0.3125, 0.5, 0.4366], ["Ir", "1b", 0.8128, 0.5, 0.9374], ["Sn", "1a", 0.1216, 0, 0.3734], ["Sn", "1a", 0.3755, 0, 0.1262], ["Sn", "1a", 0.6245, 0, 0.8731], ["Sn", "1a", 0.8715, 0, 0.623], ["Sn", "1b", 0.1256, 0.5, 0.8748], ["Sn", "1b", 0.3786, 0.5, 0.6254], ["Sn", "1b", 0.6281, 0.5, 0.3743], ["Sn", "1b", 0.8759, 0.5, 0.1263]], "relaxed_in": "r²SCAN", "starting_structure": "a calculated one from the Open Quantum Materials Database"}, "values": {"band_gap_eV": 1.24, "gap_type": "indirect", "valence_top_at": "zone-boundary point k = (0, 0.5, 0)", "conduction_bottom_at": "Γ", "least_direct_gap_eV": 1.27, "least_direct_gap_at": "Γ", "band_gap_with_spin_orbit_eV": 1.22, "least_direct_gap_with_spin_orbit_eV": 1.25}, "ground_state": {"method": "r²SCAN", "program": "dft", "energy_above_hull_meV_per_atom": 0, "band_gap_eV": 0.82, "band_gap_with_spin_orbit_eV": 0.81, "magnetic_order": "none"}, "run_times": {"this_property": ["HSE06 single point with band energies (24 atoms, 36 k-points, bands at 5 k-points): 1.8 min on 32 vCPUs (AMD EPYC).", "HSE06 single point (24 atoms, 8 k-points): 24 s on 16 vCPUs (AMD EPYC).", "HSE06+SOC single point (24 atoms, 8 k-points): 2.1 min on 32 vCPUs (AMD EPYC).", "Together these used 2.2 vCPU-hours."]}}